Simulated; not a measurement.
{"conductor": "Mo (bcc)", "grain_boundary": "asymmetric 33.6° boundary (-2 -13 5)/(-3 -3 2) (Σ33)", "guest": "C", "series": ["One C atom in each repeat of the asymmetric 33.6° boundary (-2 -13 5)/(-3 -3 2) (Σ33) of Mo (bcc)"], "method_of_the_energies": "Plane-wave PAW DFT in our DFT code, at 0 K, without vibrations or spin–orbit coupling. The periodic cell has 282 atoms, and two boundaries about 16 Å apart, which an inversion makes alike. r²SCAN relaxed its atoms (to 0.015 eV/Å, on a coarser mesh, and without the program's test for saddles) and its third vector. The energies are single points on a mesh of 16 k-points in the whole zone, in a single layer along the normal, with a Gaussian smearing of 0.15 eV extrapolated to none, and with the search for lower electronic states on. Those in PBEsol and RPBE are on r²SCAN's structures, scaled evenly to each method's own bulk volume. The plane waves fade out smoothly around 540 eV in r²SCAN, 510 eV in PBEsol and 510 eV in RPBE. The segregation energy is the cost of moving the guest to the boundary from the perfect crystal, so a negative one favours the boundary. In the perfect crystal the guest has the lowest of 2 forms that r²SCAN relaxed, in holes that a learned potential proposed or in an atom's place. That cell is fixed, and has 144 sites and 64 k-points. Any of the host's atoms that are gained or lost count at the bulk's energy. The clean boundary has the same cutoffs and k-points.", "method_of_the_resistance": "Landauer transmission at zero bias between two semi-infinite perfect crystals, from plane-wave PAW DFT in our DFT code, in r²SCAN, PBEsol and LAK (the meta-GGA of Lebeda, Aschebrock and Kümmel), all on one structure. The junction's potential comes from a slab of 407 atoms, with about 15 Å or more of each crystal, k-points that span 38 Å or more, a Gaussian smearing of 0.1 eV and no search for lower electronic states. Each crystal's potential comes from a bulk run of its own. The plane waves fade out smoothly around 540 eV in r²SCAN, 510 eV in PBEsol and 570 eV in LAK. The conductance per area, G, is averaged over the electrons' energies at 300 K, with the atoms at rest, and is summed over 42 inequivalent k-points in r²SCAN, on a fixed mesh of 10×8. With G₁ and G₂ the perfect crystals' ballistic conductances, the specific resistance is 1/G − (1/G₁ + 1/G₂)/2, a formula that takes the arriving electrons' directions to be randomised. 1 fΩ m² is 10⁻¹⁵ Ω m². The junction is one boundary of the periodic cell, cut midway to the next on each side, and not relaxed again. The program's second, refined self-consistent run was left out.", "structure_found_by": "The clean boundary is the lowest that r²SCAN relaxed after a search on learned potentials. The learned potential PET-MAD relaxed one C atom in each of 231 of the boundary's holes, which gave 76 unlike sites that lie within 4 Å of its plane and beside a disturbed atom. This series takes that potential's three lowest, and others spread evenly over its ranks. This one was number 72 from the lowest, and r²SCAN relaxed it, with no annealing. The guests repeat with the cell.", "tests": "For three lone O and C atoms at such boundaries in Ru and Cu, finer meshes at the boundary changed the segregation energy by at most 0.025 eV (2.5%). A finer sum over k-points, with 15 Å of each crystal in place of 11, changed the added resistance by at most 3% of itself. Thicker grains weren't tested with a guest. Without one, grains about 1.7 times as thick changed the resistance by 7% in MoSi2, by 4% in Cu and by under 2% in seven other conductors. On 15 ordered grain boundaries in 11 conductors, 25 Å of each crystal in the slab changed the resistance by at most 0.5%. As a second code, SIESTA with TBtrans repeated 21 of our smaller general boundaries and faults in PBEsol, on the same structures and by the same formula. Of those, 9 had guests, and all were drawn at random. Our DFT code's whole resistance differed from SIESTA's by a median 0.9%, and by at most 19%.", "lab_check": "We found no usable measurement of what a known amount of an impurity adds to a boundary's resistance. On elemental metals' clean boundaries this method missed its lab check, as in earlier studies, since real polycrystals resisted up to several times as much. These energies haven't been compared with measurements.", "geometry": {"chosen": "At random, from the boundaries with unlike planes on the two sides that fit a small periodic cell, are turned by over 15° and lie over 10° from a symmetric one, leaving out those near Σ3 to Σ11. It stands for a general boundary, but isn't a draw from a real film's.", "lower grain": {"plane": "(-2 -13 5)", "along_x": "[-1 -1 -3]"}, "upper grain": {"plane": "(-3 -3 2)", "along_x": "[-1 -1 -3]"}, "disorientation_deg": 33.6, "that_smallest_equivalent_rotation's_axis_from_the_boundary's_normal_deg": 90, "sigma": 33, "largest_strain_of_either_grain_in_the_plane_percent": 0.0, "r²SCAN_lattice_constants_A": [3.151, 3.151, 3.151]}, "guests_per_nm2": 0.72, "segregation_energy_eV": {"r²SCAN": 0.01, "PBEsol": 0.04, "RPBE": 0.02}, "resistance": {"r²SCAN": {"specific_resistance_fOhm_m2": 0.868, "conductance_per_fOhm_m2": 0.5911, "perfect_crystal's_ballistic_conductance_per_fOhm_m2": {"lower grain": 1.22, "upper grain": 1.21}, "percent_of_channels_reflected": {"lower grain": 51.7, "upper grain": 51.0}, "percent_that_must_reflect_for_want_of_a_channel_at_the_same_wavevector_of_this_cell": {"lower grain": 6.0, "upper grain": 4.0}, "change_in_the_resistance_on_every_other_k_point_percent": 1.7}, "PBEsol": {"specific_resistance_fOhm_m2": 0.836, "conductance_per_fOhm_m2": 0.6122, "perfect_crystal's_ballistic_conductance_per_fOhm_m2": {"lower grain": 1.27, "upper grain": 1.24}, "percent_of_channels_reflected": {"lower grain": 51.6, "upper grain": 50.8}, "percent_that_must_reflect_for_want_of_a_channel_at_the_same_wavevector_of_this_cell": {"lower grain": 5.0, "upper grain": 4.0}, "change_in_the_resistance_on_every_other_k_point_percent": 1.9}, "LAK": {"specific_resistance_fOhm_m2": 0.922, "conductance_per_fOhm_m2": 0.5634, "perfect_crystal's_ballistic_conductance_per_fOhm_m2": {"lower grain": 1.18, "upper grain": 1.17}, "percent_of_channels_reflected": {"lower grain": 52.2, "upper grain": 51.7}, "percent_that_must_reflect_for_want_of_a_channel_at_the_same_wavevector_of_this_cell": {"lower grain": 6.0, "upper grain": 5.0}, "change_in_the_resistance_on_every_other_k_point_percent": 1.2}}, "its_range_across_methods_as_percent_of_their_mean": 9.8, "resistivity_that_one_such_boundary_across_a_line_every_10_nm_would_add_uOhm_cm": {"r²SCAN": 8.68, "PBEsol": 8.36, "LAK": 9.22}, "the_clean_boundary": {"r²SCAN_energy_J_m2": 2.08, "specific_resistance_fOhm_m2": {"r²SCAN": 0.838, "PBEsol": 0.813, "LAK": 0.886}}, "added_resistance": {"fOhm_m2": {"r²SCAN": 0.03, "PBEsol": 0.023, "LAK": 0.036}, "as_percent_of_the_clean": {"r²SCAN": 3.6, "PBEsol": 2.9, "LAK": 4.0}, "agreement": "Every method has the resistance rise.", "fOhm_m2_on_every_other_k_point": {"r²SCAN": 0.033, "PBEsol": 0.03, "LAK": 0.037}}, "the_boundary": {"about": "In r²SCAN, against the perfect crystal with as many atoms. An atom is disturbed if its dozen or so nearest neighbours lie, as a root mean square, over 0.27 Å from their places on either side. Those counts, the distances and the holes are of the host's atoms alone. A guest's neighbours reach to 1.25 times its shortest bond to another element, allowing for the atoms' sizes.", "guests": [{"height_over_the_boundary's_plane_A": -2.9, "neighbours_A": [["Mo", 1.93], ["Mo", 1.94], ["Mo", 2.16], ["Mo", 2.2], ["Mo", 2.24], ["Mo", 2.33]], "Voronoi_volume_A3": 9.7, "Bader_charge_e": -1.54}], "the_guest_in_the_bulk": {"sort": "an added atom", "neighbours_A": [["Mo", 1.95], ["Mo", 1.95], ["Mo", 2.18], ["Mo", 2.18], ["Mo", 2.18], ["Mo", 2.18]], "Voronoi_volume_A3": 9.2, "Bader_charge_e": -1.56}, "farthest_that_a_host_atom_moved_A": 0.42, "with_the_guests": {"repeat's_area_A2": 139.7, "excess_volume_A3_per_A2": 0.26, "disturbed_atoms_per_nm2": 32.2, "thickness_of_their_layer_A": 5.9, "change_in_pairs_within_3.8_A_per_nm2": {"Mo–Mo": -9.3}, "shortest_distances_A": {"Mo–Mo": {"here": 2.49, "in_the_bulk": 2.73}}, "roomiest_hole's_distance_to_its_atoms_A": {"here": 2.13, "in_the_bulk": 1.76}}, "clean": {"repeat's_area_A2": 139.7, "excess_volume_A3_per_A2": 0.24, "disturbed_atoms_per_nm2": 31.5, "thickness_of_their_layer_A": 5.3, "change_in_pairs_within_3.8_A_per_nm2": {"Mo–Mo": -8.6}, "shortest_distances_A": {"Mo–Mo": {"here": 2.5, "in_the_bulk": 2.73}}, "roomiest_hole's_distance_to_its_atoms_A": {"here": 2.09, "in_the_bulk": 1.76}}}, "structure": {"repeat_in_the_plane_A": [[10.4499, 0.0, 0.0], [0.0, 13.3676, 0.0]], "lower_crystal": {"fills_the_heights_below_A": 0.0, "vectors_A": [[-5.225, 0.0, 0.0], [0.0, -13.3676, 0.0], [0.475, 5.1985, 0.2239]], "atoms_A": [["Mo", 7.6, 4.085, -0.112]]}, "atoms_between_A": [["Mo", 2.846, 9.287, 0.081], ["Mo", 8.07, 9.28, 0.084], ["Mo", 8.557, 1.112, 0.352], ["Mo", 3.33, 1.119, 0.355], ["Mo", 3.799, 6.314, 0.562], ["Mo", 9.023, 6.311, 0.569], ["Mo", 4.267, 11.515, 0.759], ["Mo", 9.494, 11.508, 0.761], ["Mo", 9.979, 3.342, 1.035], ["Mo", 4.758, 3.345, 1.052], ["Mo", 5.225, 8.544, 1.199], ["Mo", -0.003, 8.542, 1.209], ["Mo", 5.704, 0.367, 1.455], ["Mo", 0.481, 0.374, 1.46], ["Mo", 0.946, 5.566, 1.687], ["Mo", 6.179, 5.562, 1.701], ["Mo", 6.647, 10.764, 1.885], ["Mo", 1.416, 10.773, 1.89], ["Mo", 7.128, 2.6, 2.164], ["Mo", 1.914, 2.61, 2.169], ["Mo", 2.364, 7.806, 2.327], ["Mo", 7.603, 7.793, 2.332], ["Mo", 8.086, 12.989, 2.565], ["Mo", 2.849, 12.999, 2.566], ["Mo", 3.33, 4.838, 2.821], ["Mo", 8.544, 4.816, 2.827], ["Mo", 3.784, 10.037, 2.986], ["Mo", 9.014, 10.02, 2.995], ["Mo", 9.516, 1.86, 3.28], ["Mo", 4.283, 1.84, 3.286], ["Mo", 4.746, 7.096, 3.425], ["Mo", 9.955, 7.041, 3.465], ["Mo", 5.221, 12.23, 3.669], ["Mo", -0.01, 12.248, 3.677], ["Mo", 0.491, 4.078, 3.964], ["Mo", 5.704, 4.077, 4.023], ["Mo", 0.928, 9.283, 4.107], ["Mo", 6.168, 9.278, 4.113], ["Mo", 6.692, 1.056, 4.342], ["Mo", 1.427, 1.118, 4.369], ["Mo", 1.843, 6.317, 4.562], ["Mo", 7.112, 6.289, 4.591], ["Mo", 2.343, 11.517, 4.81], ["Mo", 7.597, 11.487, 4.817], ["Mo", 8.111, 3.323, 5.091], ["Mo", 2.922, 3.374, 5.119], ["Mo", 3.283, 8.608, 5.222], ["Mo", 8.543, 8.529, 5.231], ["Mo", 3.783, 0.289, 5.481], ["Mo", 9.052, 0.344, 5.5], ["Mo", 4.181, 5.85, 5.649], ["Mo", 9.483, 5.523, 5.71], ["Mo", 4.687, 10.723, 5.891], ["Mo", 9.914, 10.731, 5.894], ["C", 4.779, 4.073, 6.165], ["Mo", 0.051, 2.635, 6.217], ["Mo", 5.332, 2.224, 6.243], ["Mo", 0.443, 7.82, 6.351], ["Mo", 5.7, 7.864, 6.372], ["Mo", 0.935, 12.978, 6.561], ["Mo", 6.19, 12.866, 6.569], ["Mo", 1.469, 4.816, 6.92], ["Mo", 6.68, 4.766, 6.92], ["Mo", 1.847, 9.976, 7.015], ["Mo", 7.123, 9.937, 7.03], ["Mo", 2.421, 1.909, 7.247], ["Mo", 7.726, 1.905, 7.258], ["Mo", 8.072, 7.066, 7.384], ["Mo", 2.793, 7.147, 7.405], ["Mo", 3.219, 12.331, 7.782], ["Mo", 8.448, 12.349, 7.785], ["Mo", 3.848, 4.033, 8.156], ["Mo", 9.106, 4.034, 8.224], ["Mo", 4.185, 9.134, 8.258], ["Mo", 9.418, 9.1, 8.264], ["Mo", 10.326, 1.035, 8.399], ["Mo", 0.037, 6.299, 8.442], ["Mo", 5.276, 6.339, 8.443], ["Mo", 5.081, 0.938, 8.451], ["Mo", 0.245, 11.374, 8.612], ["Mo", 5.488, 11.347, 8.617], ["Mo", 7.806, 6.024, 9.653], ["Mo", 2.585, 6.031, 9.66], ["Mo", 2.669, 1.659, 9.72], ["Mo", 7.882, 1.644, 9.728], ["Mo", 7.948, 10.642, 9.745], ["Mo", 2.71, 10.652, 9.747], ["Mo", 1.192, 3.809, 9.984], ["Mo", 6.545, 8.393, 10.005], ["Mo", 6.41, 3.814, 10.018], ["Mo", 1.32, 8.402, 10.02], ["Mo", 1.383, 12.869, 10.362], ["Mo", 6.615, 12.849, 10.379], ["Mo", 5.015, 6.07, 10.938], ["Mo", 10.239, 6.069, 10.947], ["Mo", 10.298, 1.694, 10.958], ["Mo", 5.074, 1.694, 10.979], ["Mo", 10.32, 10.515, 11.015], ["Mo", 5.095, 10.51, 11.019], ["Mo", 3.643, 8.299, 11.493], ["Mo", 8.87, 8.295, 11.494], ["Mo", 3.601, 3.862, 11.518], ["Mo", 8.834, 3.855, 11.521], ["Mo", 3.721, 12.806, 11.554], ["Mo", 8.948, 12.802, 11.556], ["Mo", 2.174, 6.098, 12.225], ["Mo", 7.398, 6.099, 12.227], ["Mo", 2.213, 1.679, 12.285], ["Mo", 7.443, 1.673, 12.294], ["Mo", 2.236, 10.551, 12.313], ["Mo", 7.463, 10.543, 12.314], ["Mo", 6.018, 8.306, 12.873], ["Mo", 0.794, 8.309, 12.872], ["Mo", 0.783, 3.883, 12.887], ["Mo", 6.011, 3.885, 12.888], ["Mo", 0.814, 12.796, 12.951], ["Mo", 6.04, 12.793, 12.96], ["Mo", 9.792, 6.09, 13.569], ["Mo", 4.567, 6.091, 13.57], ["Mo", 9.81, 1.662, 13.6], ["Mo", 4.584, 1.662, 13.603], ["Mo", 4.598, 10.546, 13.614], ["Mo", 9.822, 10.545, 13.614], ["Mo", 3.167, 8.314, 14.228], ["Mo", 8.392, 8.312, 14.23], ["Mo", 8.386, 3.883, 14.241], ["Mo", 3.163, 3.883, 14.242], ["Mo", 3.186, 12.797, 14.267], ["Mo", 8.413, 12.792, 14.269], ["Mo", 6.952, 6.099, 14.909], ["Mo", 1.728, 6.099, 14.909], ["Mo", 1.747, 10.548, 14.936], ["Mo", 6.972, 10.548, 14.939], ["Mo", 1.741, 1.65, 14.943], ["Mo", 6.966, 1.651, 14.946], ["Mo", 0.316, 8.323, 15.586], ["Mo", 5.538, 8.324, 15.587], ["Mo", 0.318, 3.871, 15.589], ["Mo", 5.542, 3.871, 15.59], ["Mo", 0.333, 12.784, 15.617], ["Mo", 5.557, 12.785, 15.617]], "upper_crystal": {"fills_the_heights_above_A": 15.938, "vectors_A": [[0.0, -4.4559, 0.0], [5.225, 0.0, 0.0], [-1.425, 2.2279, 0.6717]], "atoms_A": [["Mo", 10.766, 12.784, 15.602]]}}, "run_times": ["relaxations of the guest in the boundary's holes, on the learned potential PET-MAD (282 atoms): 467 s on 32 vCPUs (Intel Xeon).", "r²SCAN relaxation of the boundary with its guest, in our DFT code (282 atoms): 26 s on one H200.", "r²SCAN single points of the grains' perfect crystals, in our DFT code, 2 runs (1 atoms): 9 to 13 s each on one H200.", "r²SCAN relaxation of the clean boundary, in our DFT code (280 atoms): 13 s on one H200.", "relaxations of the guest in the perfect crystal's holes, on the learned potential PET-MAD (145 atoms): 44 s on 32 vCPUs (AMD EPYC).", "r²SCAN relaxation of the guest in the perfect crystal, in our DFT code, 2 runs (144 to 145 atoms): 14 to 24 s each on one H200.", "r²SCAN single point of the perfect supercell, in our DFT code, 2 runs (144 atoms): 8 to 79 s each on one H200.", "r²SCAN single point of the guest in the perfect crystal, in our DFT code (145 atoms): 89 s on one H200.", "PBEsol relaxation of the bulk, in our DFT code (1 atoms): 7 s on 16 vCPUs (AMD EPYC).", "PBEsol single point of the guest in the perfect crystal, in our DFT code (145 atoms): 55 s on one H200.", "PBEsol single point of the perfect supercell, in our DFT code (144 atoms): 38 s on one H200.", "RPBE relaxation of the bulk, in our DFT code (1 atoms): 9 s on 16 vCPUs (AMD EPYC).", "RPBE single point of the guest in the perfect crystal, in our DFT code (145 atoms): 60 s on one H100.", "RPBE single point of the perfect supercell, in our DFT code (144 atoms): 38 s on one H200.", "r²SCAN single point of the bicrystal with its guests, in our DFT code (282 atoms): 162 s on one H200.", "PBEsol single point of the bicrystal with its guests, in our DFT code (282 atoms): 100 s on one H200.", "PBEsol single points of the grains' perfect crystals, in our DFT code (1 atoms): 11 s on one H200.", "RPBE single point of the bicrystal with its guests, in our DFT code (282 atoms): 93 s on one H200.", "RPBE single points of the grains' perfect crystals, in our DFT code (1 atoms): 14 s on one H200.", "r²SCAN single point of the bicrystal, in our DFT code (280 atoms): 155 s on one H200.", "PBEsol single point of the bicrystal, in our DFT code (280 atoms): 84 s on one H200.", "RPBE single point of the bicrystal, in our DFT code (280 atoms): 87 s on one H200.", "r²SCAN transmission in our DFT code, 2 runs (406 to 407 atoms): 482 to 487 s each on one H200.", "PBEsol transmission in our DFT code, 2 runs (406 to 407 atoms): 444 to 455 s each on one H200.", "LAK transmission in our DFT code, 2 runs (406 to 407 atoms): 517 to 528 s each on one H200.", "r²SCAN relaxation of the boundary with its guests taken out again, in our DFT code (280 atoms): 25 s on one H200."]}